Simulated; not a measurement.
{"formula": "Fe5Zn2B2", "space_group": "Cmce", "property": "Bader charges", "method": {"name": "r²SCAN, with Bader's analysis of the density", "program": "our DFT code", "known_error": "In our tests on over 100 crystals, our DFT code's and VASP's mean charges of an element differed by 0.01 e in the median, and by about 0.3 e at most, in perchlorates, where our DFT code's match a calculation with all the electrons."}, "notes": ["A Bader charge is not an oxidation state: in a salt it's usually smaller, and in an alloy it also counts how the atoms share the space.", "Our own script averages the atoms' charges, and gives any maximum of the density on a bond between two like atoms of a non-metal or metalloid to those atoms.", "Electrons between the atoms, as in an electride, count as an atom's unless the density has a maximum there.", "The remaining notes are on the crystal's structure and ground state.", "r²SCAN puts the magnetic metals Cr, Fe and Co too low in energy beside many of their compounds, so one that has been made can seem unstable, most of all where that element is among its competing phases.", "r²SCAN can give a metal moments that are too large, or that the real one lacks, and can choose the wrong order."], "structure": {"cell": {"a": 12.922, "b": 5.535, "c": 5.404}, "sites": [["Fe", "4a", 0, 0, 0], ["Fe", "16g", 0.106, 0.1776, 0.3224], ["Zn", "8d", 0.2301, 0, 0], ["B", "8f", 0, 0.1162, 0.6147]], "relaxed_in": "r²SCAN", "starting_structure": "a calculated one from the Alexandria database"}, "values": {"mean_charges_e": {"Fe": 0.3, "Zn": -0.08, "B": -0.68}, "mean_basin_volumes_Å3": {"Fe": 10.6, "Zn": 13.9, "B": 7.8}}, "ground_state": {"method": "r²SCAN", "program": "our DFT code", "energy_above_hull_meV_per_atom": 121, "magnetic_order": "ferromagnetic"}, "run_times": {"this_property": ["Our DFT code, r²SCAN single point with Bader charges (18 atoms, 504 k-points, spin-polarised): 61 s on 16 vCPUs (Intel Xeon)."]}}